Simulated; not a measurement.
{"material": "amorphous Si₆₁Ca₂₀La₁₉ oxide", "nominal_atomic_percent": {"Ca": 7.39, "La": 7.02, "O": 63.03, "Si": 22.55}, "how_its_cells_were_made": "The learned potential PET-MAD-S 1.6 cooled 6 melts of about 101 atoms (starting temperature 3600 to 4300 K) at 79 to 94 K/ps, with its pressure corrected to DFT's, to 45% of their starting temperature, and then to 300 K in a few ps. VASP, in r²SCAN+rVV10 without spin, then relaxed each glass's atoms and volume at 0 K. Springs kept the hot anions from pairing. So fast a quench leaves more disorder than a real glass has, and the composition may really crystallise or unmix.", "cell": "Number 1 of 6. One cell's values scatter about the glass's.", "atoms_in_the_cell": {"Ca": 7, "La": 8, "O": 65, "Si": 23}, "structure": {"method": "A learned potential's quench, last relaxed in r²SCAN+rVV10 by our DFT code.", "cubic_cell_side_angstrom": 11.345, "positions_angstrom": {"Ca": [[10.16, 0.54, 4.86], [6.9, 8.24, 10.69], [3.96, 5.98, 0.54], [8.73, 3.14, 6.82], [10.82, 9.1, 1.97], [8.39, 10.19, 7.62], [2.38, 1.34, 10.56]], "La": [[9.88, 5.56, 4.13], [2.4, 0.31, 2.97], [4.31, 1.03, 6.92], [6.12, 9.11, 5.36], [0.51, 4.13, 1.08], [2.43, 4.5, 8.48], [5.66, 0.73, 0.8], [6.34, 4.75, 4.19]], "O": [[0.2, 4.81, 8.18], [0.84, 9.04, 5.75], [7.36, 2.05, 1.41], [4.63, 8.33, 3.77], [5.17, 4.55, 2.08], [0.54, 0.11, 6.86], [3.11, 10.93, 0.36], [9.31, 0.1, 9.09], [4.25, 4.26, 10.02], [9.71, 9.83, 5.71], [1.01, 1.63, 1.3], [6.89, 4.48, 9.23], [5.95, 10.58, 7.76], [10.33, 3.12, 5.28], [4.39, 9.21, 9.33], [8.32, 5.38, 5.99], [0.93, 1.65, 4.23], [8.32, 0.88, 6.3], [6.72, 2.78, 5.57], [4.48, 0.64, 9.4], [6.31, 10.42, 10.52], [7.6, 9.22, 3.57], [9.43, 3.88, 9.57], [6.19, 8.12, 1.65], [4.85, 5.67, 7.95], [10.65, 9.82, 10.86], [0.46, 4.25, 3.45], [10.12, 0.86, 0.16], [1.55, 3.73, 5.74], [10.53, 7.35, 11.28], [10.63, 7.94, 3.89], [3.95, 2.05, 2.01], [3.68, 3.78, 4.03], [5.71, 6.51, 5.54], [0.53, 0.36, 9.54], [1.69, 5.99, 10.64], [7.69, 6.54, 3.35], [8.33, 5.9, 10.99], [10.82, 2.28, 8.04], [3.95, 3.3, 6.61], [3.21, 5.67, 5.99], [3.79, 8.38, 1.14], [7.64, 7.99, 6.84], [10.05, 5.57, 1.7], [8.09, 1.28, 3.79], [4.2, 8.04, 6.9], [5.57, 6.5, 10.36], [10.12, 7.23, 6.29], [2.69, 4.35, 1.54], [8.8, 8.57, 9.49], [2.58, 7.34, 8.69], [2.48, 9.88, 7.7], [0.14, 7.92, 9.1], [8.79, 6.12, 8.4], [0.71, 3.24, 10.18], [1.65, 9.6, 2.01], [8.64, 7.91, 1.37], [4.93, 10.5, 2.31], [9.96, 2.35, 2.19], [1.86, 8.67, 10.84], [8.24, 3.88, 3.26], [10.79, 11.21, 2.63], [2.14, 1.84, 8.18], [5.9, 0.29, 5.19], [2.74, 11.03, 5.42]], "Si": [[4.54, 6.46, 6.57], [10.61, 8.56, 5.39], [5.32, 10.6, 9.27], [1.64, 10.31, 6.35], [9.35, 6.57, 0.71], [0.68, 1.16, 8.1], [0.46, 3.13, 4.64], [1.47, 7.4, 9.92], [4.86, 8.88, 2.31], [10.38, 11.31, 10.2], [8.63, 6.73, 6.87], [10.84, 1.09, 1.6], [10.97, 3.61, 9.03], [2.59, 9.44, 0.71], [8.36, 5.11, 9.55], [7.53, 7.95, 2.63], [3.87, 3.64, 2.36], [3.41, 8.64, 8.18], [8.35, 2.43, 2.6], [10.26, 8.44, 10.05], [7.19, 1.27, 5.2], [3.11, 4.09, 5.5], [5.43, 5.21, 9.43]]}}, "density": {"method": "The volume that VASP's r²SCAN+rVV10 gave after the learned potential's quench.", "known_error": "It was 4% from the measured density (root mean square) in 45 oxide glasses and dense films.", "g_per_cm3": 3.5}, "thermal_conductivity": {"method": "Calculated by the harmonic theory of Allen and Feldman, in r²SCAN+rVV10 without spin, by our plane-wave PAW DFT code. That relaxed the cell's atoms again at its volume, to 0.003 eV/Å, and found its force constants by perturbation theory, at 500 eV and Γ. They were interpolated to 4×4×4 wavevectors, with the long-ranged forces of the Born charges. A mode's diffusivity sums its couplings to the others by the heat flux, and we gave that sum's delta function a Gaussian's standard deviation of 1.2 meV, which is four spacings of the lower half of the modes. The modes have Bose–Einstein statistics, and the structure is frozen at every temperature. Anharmonicity, the long free paths of sound waves, any electrons' heat and a film's interfaces are left out.", "known_error": "It usually reads low, and it failed its check on films. For about 55 bulk oxide glasses at room temperature, it gave a median 0.8 of the measured value, and 0.65 to 1.1 for eight in ten. About a quarter of those were measured as diffusivities, which we multiplied by our own heat capacities. For 19 oxide and nitride films the median was 0.8 too, but that range was 0.5 to 1.6, and it predicted the changes between one laboratory's films no better than assuming none. In–Zn and In–Ga–Zn oxides read 0.45 to 0.75, and no oxide of Hf or Zr could be checked. Other temperatures are nearly unchecked, and the cold values can be much lower still, as Si₃N₄'s was at 100 K.", "at_300_k_w_per_m_k": 0.66, "along_x_y_and_z_at_300_k_w_per_m_k": [0.685, 0.649, 0.646], "by_temperature_w_per_m_k": {"100 K": 0.366, "150 K": 0.483, "200 K": 0.562, "250 K": 0.618, "300 K": 0.66, "400 K": 0.717, "500 K": 0.752, "600 K": 0.775}}, "dielectric_response": {"method": "Perturbation theory in r²SCAN+rVV10 by our DFT code, on a shifted 2×2×2 mesh, with the ions' part from the harmonic modes at Γ. One soft mode can dominate that part in a cell.", "known_error": "These weren't themselves checked against measurements. In 356 oxide cells both constants were a median 2% above those of a method in VASP, whose static constant erred by about 25% against measured oxides. That one was 1.6 to 1.8 times too high for five of nine films with much La or Zr, and only 0.4 to 0.6 of the four highest measured constants, those of Nb₂O₅, SrTa₂O₆, LaLuO₃ and a bismuth borate.", "electronic_dielectric_constant": 2.8, "static_dielectric_constant": 8.88, "mean_born_charges_e": {"Ca": 2.4, "La": 3.88, "O": -1.85, "Si": 3.15}}, "run_times": ["r²SCAN+rVV10 relaxation, perturbation theory with a field and Allen–Feldman sums in our DFT code (103 atoms): 499 s on 16 vCPUs (AMD EPYC)."]}